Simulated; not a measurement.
{"formula": "GdRhI", "space_group": "P-3m1", "property": "electric field gradients and quadrupole couplings", "method": {"name": "r²SCAN+rVV10", "program": "dft", "known_error": "In our tests on 74 crystals, none a known magnet or with a U, 83 quadrupole couplings lay typically 10% from the measured ones, but small ones can be far off, and in four salts with nearly degenerate d orbitals Fe's Mössbauer splittings were mostly 1.6 to 3 times too large."}, "notes": ["The gradients are for atoms at rest. Vzz is the tensor's principal value of largest size. A coupling is the size of eQVzz/h, for the isotope's tabulated quadrupole moment Q (Stone, IAEA, INDC(NDS)-0833, 2021).", "Spin–orbit coupling is left out, which can move the gradients at and beside Gd and I. In our tests it moved some heavy elements' by next to nothing, and Bi's in Bi₂Se₃ by over half.", "The gradient at Gd is less sure than the known error says: in our tests on three metals, Gd's was 0.4 to 1.6 times the measured one.", "The gradients are those of the magnetic state, whose order, uneven filling of the orbitals or slight distortion can give a site a gradient or an asymmetry that the structure's symmetry forbids. Where it makes a site's atoms differ, the largest is given. An NQR line leaves out the hyperfine field of that order, which would split it.", "The remaining notes are on the crystal's structure and ground state.", "Without a U, r²SCAN+rVV10 can turn an insulating oxide or halide with moments into a metal."], "caution": "Some of these results are doubtful; see the notes after them.", "values": {"sites": {"Gd": {"Vzz_1e21_V_per_m2": -6.57, "asymmetry": 0.01, "isotope": "155Gd", "quadrupole_coupling_size_MHz": 202, "highest_NQR_line_MHz": 101}, "Rh": {"Vzz_1e21_V_per_m2": 1.0, "asymmetry": 0.17}, "I": {"Vzz_1e21_V_per_m2": 3.13, "asymmetry": 0.02, "Vzz_axis": "along c", "isotope": "127I", "quadrupole_coupling_size_MHz": 52.0, "highest_NQR_line_MHz": 15.6}}}, "structure": {"cell": {"a": 4.27, "c": 11.072}, "sites": [["Gd", "2c", 0, 0, 0.1611], ["Rh", "2d", "1/3", "2/3", 0.0036], ["I", "2d", "1/3", "2/3", 0.6534]], "relaxed_in": "r²SCAN+rVV10", "starting_structure": "a calculated one from the Alexandria database"}, "ground_state": {"method": "r²SCAN+rVV10", "program": "dft", "energy_above_hull_meV_per_atom": 10, "magnetic_order": "antiferromagnetic", "kind_of_order_is_decided_in_this_method": false}, "notes_on_the_results": {"notes": ["By Löwdin's projections, I's p orbital along the axis of Vzz holds 1.75 electrons, and the two across it 1.77 each on average. These counts move charge from anions to cations, so they compare only between sites with like neighbours, and to about 0.03 electron. In our tests an imbalance of under 0.2 electron followed the gradient poorly.", "At Gd and Rh, a coarser mesh of k-points may change the gradient by up to a quarter, or by 0.04 × 10²¹ V/m² where it is small.", "The remaining notes are on the crystal's structure and ground state.", "The magnetic order is undecided, since the lowest states are too close to rank with confidence.", "r²SCAN+rVV10 can choose the wrong magnetic order in a metal."]}, "run_times": {"this_property": ["r²SCAN+rVV10 single point with electric field gradients, 2 runs (12 atoms, spin-polarised): 57 s (270 k-points) and 1.8 min (528 k-points) on 16 vCPUs (AMD EPYC).", "r²SCAN+rVV10 single point (12 atoms, 288 k-points, spin-polarised): 4.3 min on 16 vCPUs (Intel Xeon).", "Together these used 1.9 vCPU-hours."]}}